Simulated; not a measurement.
{"formula": "La3Mn4Sn4", "space_group": "Immm", "property": "magnetic moments under pressure", "method": {"name": "r²SCAN, from cells of slightly less and more volume with the shape and atoms relaxed, at 0 K", "program": "dft", "known_error": "In our tests of r²SCAN on three strongly magnetic metals, the net moment's fall with pressure was within 12% of the measured one in two of them, but three times too small in YFe₂, and in 29 crystals whose d ln m/d ln V was 1 or more, another meta-GGA found no magnetic order in half, and typically differed by a factor of two in the rest."}, "notes": ["r²SCAN can give V, Cr or Mn moments that are too large, or that the real metal lacks, and may then make it far too soft. In one test, on ten metals in which a third or more of the atoms were of those elements and had at least 1 μB, three bulk moduli were 24 to 43% below the measured ones, and the rest within 18%.", "The values leave out spin–orbit coupling.", "The remaining notes are on the crystal's structure and ground state.", "r²SCAN can give a metal moments that are too large, or that the real one lacks, and can choose the wrong order.", "r²SCAN's large moments on Mn made several metals' volumes over 5% too large in our tests."], "values": {"log_moment_slope_with_log_volume": 0.36, "hydrostatic_bulk_modulus_GPa": 65.3}, "structure": {"cell": {"a": 4.711, "b": 7.553, "c": 15.347}, "sites": [["La", "2a", 0, 0, 0], ["La", "4j", 0.5, 0, 0.3733], ["Mn", "8l", 0, 0.3156, 0.3273], ["Sn", "4h", 0, 0.1954, 0.5], ["Sn", "4i", 0, 0, 0.2177]], "relaxed_in": "r²SCAN", "starting_structure": "a calculated one from the Open Quantum Materials Database"}, "ground_state": {"method": "r²SCAN", "program": "dft", "energy_above_hull_meV_per_atom": 0, "magnetic_order": "antiferromagnetic"}, "notes_on_the_results": {"notes": ["With 2% less and more volume (steps of 0.02 in ln V), and the shape and atoms relaxed, in the same magnetic order, the pressure changes by +1.36 and −1.25 GPa, which is a bulk modulus of 65.3 GPa. Each 1% of volume changes a by 0.26%, b by 0.42% and c by 0.33%.", "The integral of the spin density's size, which is 1.67 μB per atom, changes by −0.73% when squeezed and by +0.70% when stretched, so d ln m/d ln V is 0.36."]}, "run_times": {"this_property": ["r²SCAN relaxation in a fixed cell, 6 runs (11 atoms, 384 k-points, spin-polarised): from 76 s (3 steps) to 2.1 min (4 steps) on 16 vCPUs (AMD EPYC), summing to 9.5 min."]}}